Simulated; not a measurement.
{"formula": "NdAlGe", "space_group": "I4_1md", "property": "relaxed structure and ground state", "method": {"name": "AM05", "program": "VASP 6.6.1", "in_general": "The crystal is relaxed with density functional theory in VASP, a plane-wave PAW code, using AM05, a GGA functional, with spin. DFT starts from a learned potential's guess (PET-MAD or PET-OMat) where that lies near the starting structure, and from the starting structure too where the guess goes far. A few collinear magnetic orders are tried wherever a moment survives, and the relaxation keeps the starting symmetry unless such an order lowers it. All this is at 0 K, for perfectly ordered crystals, without zero-point energy, spin–orbit coupling, a Hubbard U or long-range dispersion forces. VASP gives the energies, forces and stresses, and our own optimiser moves the atoms and the cell, with the stress corrected for the finite cutoff.", "caveats": ["Holding 4f in the core can leave false steps in formation energy against La and Lu, which keep it in the valence. We haven't measured them in AM05. A frozen 4f shell overstates the lanthanides' contraction. In our r²SCAN tests against measured cells, insulators' volumes were typically 2% too large with Pr or Nd and 1 to 2% too small with Dy to Tm, against 0.5% too large with Y, La or Lu.", "Our PAW files hold the 4f electrons of Nd in the core, as those of a trivalent ion, so its 4f moments and levels are left out unless a method treats that shell by name."]}, "notes": ["Nd is calculated as trivalent, with its 4f electrons held in the core, so their moment and levels are left out.", "Holding 4f in the core can leave false steps in formation energy against La and Lu, which keep it in the valence. We haven't measured them in AM05. A frozen 4f shell overstates the lanthanides' contraction. In our r²SCAN tests against measured cells, insulators' volumes were typically 2% too large with Pr or Nd and 1 to 2% too small with Dy to Tm, against 0.5% too large with Y, La or Lu."], "values": {"volume_Å3_per_atom": 21.61, "density_g_per_cm3": 6.25, "formation_energy_eV_per_atom": -0.705, "band_gap_eV": 0.0, "magnetic_order_without_4f_moments": "none"}, "structure": {"cell": {"a": 4.206, "c": 14.662}, "sites": [["Nd", "4a", 0, 0, 0], ["Al", "4a", 0, 0, 0.4155], ["Ge", "4a", 0, 0, 0.581]], "relaxed_in": "AM05", "starting_structure": "a calculated one from the Materials Project", "before_relaxation": {"space_group": "I4_1md", "cell": {"a": 4.268, "c": 14.655}, "sites": [["Nd", "4a", 0, 0, 0], ["Al", "4a", 0, 0, 0.416], ["Ge", "4a", 0, 0, 0.5821]]}}, "notes_on_the_results": {"notes": ["Relaxed NdAlGe: space group I4_1md, 6 atoms in the primitive cell, 21.61 Å³ per atom, 6.25 g/cm³", "Neighbours: Nd has 6 Ge (4 at 3.20 and 2 at 3.25 Å) and 6 Al (2 at 3.21 and 4 at 3.22 Å). Al has 3 Ge (1 at 2.43 and 2 at 2.44 Å) and 6 Nd (2 at 3.21 and 4 at 3.22 Å). Ge has 3 Al (1 at 2.43 and 2 at 2.44 Å) and 6 Nd (4 at 3.20 and 2 at 3.25 Å).", "Formation energy: −0.705 eV per atom, from double hcp Nd (space group P6_3/mmc), fcc Al (space group Fm-3m) and Ge (space group Fd-3m).", "Magnetism: no moments. No lower state came from starting with parallel spins. Nd's 4f moment is left out, since its 4f electrons are held in the core.", "Band gap (AM05): none, as the valence and conduction bands overlap, by at least 0.23 eV. The density of states at the Fermi level, averaged over about 0.1 eV, is 0.05 per eV per atom."]}, "run_times": {"this_calculation": ["VASP, AM05 single point, 5 runs (6 atoms): from 17 s (243 k-points, light settings) to 28 s (400 k-points) on 16 vCPUs, summing to 1.8 min.", "The learned potential PET-OMat, finite-difference Hessian to precondition DFT's relaxation (6 atoms): 9 s on 4 vCPUs (Intel Xeon).", "VASP, AM05 relaxation (6 atoms, 64 k-points, 3 steps): 36 s on 16 vCPUs (AMD EPYC).", "VASP, AM05 single point with band energies (6 atoms, 400 k-points, bands at 487 k-points): 1.7 min on 16 vCPUs (Intel Xeon).", "Together these used 67 vCPU-minutes."]}}